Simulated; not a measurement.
{"material": "amorphous Zr₂Al₂O₇", "defect": "interstitial H", "method": "These results are calculated by density functional theory, in the hybrid HSE06 unless a key names another functional. The film is modelled by 6 periodic cells, with no surface, which were chosen from 8 for a low energy and a wide gap. First the learned potential PET-MAD-S 1.6 quenched them from the melt at about 60 K/ps, with springs to keep hot anions from pairing. r²SCAN then aged each by keeping whichever of over 100 local disturbances lowered it, and r²SCAN+rVV10 relaxed it to zero stress. Plain r²SCAN then relaxed its atoms once more. Each site is a random hollow of a cell. The film only relaxes about the defect, and isn't melted or annealed with it, so an impurity that was there during growth may be bonded otherwise. The search can move the defect by a bond or more, and to another place at each charge. Our plane-wave PAW DFT code relaxed each charge at fixed volume and spin, first in r²SCAN (500 eV) from distorted starts and from the neighbouring charges' structures, and then in HSE06 (450 eV) from the best of those, at Γ. Spin–orbit coupling and zero-point motion are left out. Charged cells have Kumagai and Oba's correction, and vertical levels that of Gake et al., both in our own code, with the film's dielectric constants from perturbation theory in r²SCAN, at Γ in one to three of its cells.", "known_error": "In our tests, mostly on vacancies, H and main-group guests in oxides and nitrides, a site's thermodynamic level in HSE06 moved by 0.05 eV in VASP at the same structures (root mean square), by 0.2 in a cell four times as large, and by 0.2 with 60% more starts, which moved a mean of six sites by 0.1. Most hardly moved, and a few by 1 eV or more. Those starts moved HSE06's vertical levels by 0.4 eV, and formation energies in both HSE06 and r²SCAN by 0.2, apart from two sites in Si₃N₄. Where we compared them, HSE06's gaps of such cells lay from about 1.5 eV under measured ones (SiO₂ and AlN) to about 1 over (Nb₂O₅), so whether a level near an edge is in a real film's gap isn't settled.", "check_against_measurements": "In HSE06, eleven vertical levels in amorphous oxides were 0.9 eV from measured absorption, photoemission and detrapping energies (root mean square), which misses our bar of 0.6, though an absorption also has the attraction that these leave out. The error in a change was 1.2 eV, against 2.1 for predicting none. HSE06's thermodynamic levels in two silicate glasses failed against redox potentials in melts: under 80% of pairs were in order, and changes were worse than predicting none. A melt compensates each charge and these cells don't, and the errors follow the defect's charge, by about 1 eV for each unit.", "definitions": "A level is the Fermi level at which two relaxed charges are equal in energy, whatever barrier lies between them. A vertical level keeps the atoms of its first charge, and has no attraction between electron and hole. Each method's edges are its own highest filled and lowest empty levels of the same cell with nothing added. They can be tail states, and they and the film's own traps can lie on the miscoordinated atoms that a fast quench leaves. U is the level at which a charge gains an electron less that at which it loses one. It is given only at sites where every carrier is on or beside the defect, so its mean needn't be the difference of the mean levels. A carrier counts as spread if under about half of it lies in a sphere of 15 atoms' volume. So small a cell can't hold a shallow, hydrogen-like state. A state with no unpaired electron is spin-restricted. Each method has its own state of each charge, which is the lowest that it found, except that one with a spread carrier has to be 0.7 eV lower to count, and one with a carrier trapped elsewhere 0.5 eV. Charges that weren't tried can be lower, as the film itself can trap further carriers. A bond is any contact within 0.45 Å of the covalent radii's sum that no third atom bridges at over 80°. Formation energies have the Fermi level at the method's own valence edge, and exchange atoms with H₂ molecules. They leave out what the glass itself gained, where undoing the defect shows a gain.", "charges_tried": ["+1", "0", "−1"], "sites": 6, "levels": [{"charges": "+1/0", "above_valence_edge_in_hse06_ev": {"mean": 4.56, "standard_deviation": 0.35, "sites": 6}, "below_conduction_edge_in_hse06_ev": {"mean": 0.71, "standard_deviation": 0.23, "sites": 6}, "above_valence_edge_by_site_in_hse06_ev": [5.13, 4.6, 4.63, 4.23, 4.16, 4.59], "above_valence_edge_where_all_carriers_are_on_or_beside_the_defect_in_hse06_ev": {"mean": 5.13, "sites": 1}, "above_valence_edge_in_r2scan_ev": {"mean": 3.68, "standard_deviation": 0.3, "sites": 6}, "notes_on_hse06": ["At 5 of the 6 sites a carrier lies mainly on the film's atoms beyond the defect's first neighbours at charge 0, in a trap that the film has anyway or that the defect made."]}, {"charges": "0/−1", "above_valence_edge_in_hse06_ev": {"mean": 2.88, "standard_deviation": 0.47, "sites": 6}, "below_conduction_edge_in_hse06_ev": {"mean": 2.39, "standard_deviation": 0.65, "sites": 6}, "above_valence_edge_by_site_in_hse06_ev": [1.96, 2.97, 3.21, 2.98, 3.2, 2.99], "above_valence_edge_where_all_carriers_are_on_or_beside_the_defect_in_hse06_ev": {"mean": 1.96, "sites": 1}, "above_valence_edge_in_r2scan_ev": {"mean": 2.08, "standard_deviation": 0.46, "sites": 6}, "notes_on_hse06": ["At 5 of the 6 sites a carrier lies mainly on the film's atoms beyond the defect's first neighbours at charge 0, in a trap that the film has anyway or that the defect made."]}, {"charges": "+1/−1", "above_valence_edge_in_hse06_ev": {"mean": 3.72, "standard_deviation": 0.14, "sites": 6}, "below_conduction_edge_in_hse06_ev": {"mean": 1.55, "standard_deviation": 0.3, "sites": 6}, "above_valence_edge_by_site_in_hse06_ev": [3.55, 3.78, 3.92, 3.61, 3.68, 3.79], "above_valence_edge_in_r2scan_ev": {"mean": 2.88, "standard_deviation": 0.15, "sites": 6}}], "vertical_levels": [{"from_charge": "0", "to_charge": "+1", "above_valence_edge_in_hse06_ev": {"mean": 0.46, "sites": 1}, "below_conduction_edge_in_hse06_ev": {"mean": 5.08, "sites": 1}, "above_valence_edge_by_site_in_hse06_ev": [0.46, null, null, null, null, null], "notes_on_hse06": ["At 5 of the 6 sites there is no value, as a carrier lay away from the defect, the orbital nearest the gap wasn't the defect's, the changed state wasn't found on it, or a calculation failed. The mean leaves such sites out."]}, {"from_charge": "0", "to_charge": "−1", "above_valence_edge_in_hse06_ev": {"mean": 4.29, "sites": 1}, "below_conduction_edge_in_hse06_ev": {"mean": 1.25, "sites": 1}, "above_valence_edge_by_site_in_hse06_ev": [4.29, null, null, null, null, null], "notes_on_hse06": ["At 5 of the 6 sites there is no value, as a carrier lay away from the defect, the orbital nearest the gap wasn't the defect's, the changed state wasn't found on it, or a calculation failed. The mean leaves such sites out."]}, {"from_charge": "−1", "to_charge": "0", "above_valence_edge_in_hse06_ev": {"mean": 0.2, "standard_deviation": 0.21, "sites": 5}, "below_conduction_edge_in_hse06_ev": {"mean": 5.14, "standard_deviation": 0.18, "sites": 5}, "above_valence_edge_by_site_in_hse06_ev": [0.45, 0.04, 0.14, -0.02, null, 0.37], "notes_on_hse06": ["At 1 of the 6 sites it lies within the valence band.", "At 1 of the 6 sites there is no value, as a carrier lay away from the defect, the orbital nearest the gap wasn't the defect's, the changed state wasn't found on it, or a calculation failed. The mean leaves such sites out."]}], "u_by_charge_in_hse06_ev": {"0": {"mean": -3.17, "sites": 1}}, "states_in_hse06": [{"charge": "+1", "sites_by_where_its_carriers_lie": {"on or beside the defect": 6}, "sites_where_it_is_the_lowest_of_the_charges_tried_somewhere_in_the_gap": 6, "sites_by_unpaired_electrons": {"0": 6}, "bonds_of_the_added_H": {"O": {"mean_number": 1.0, "mean_length_angstrom": 0.98}}, "formation_energy_in_hse06_ev": {"mean": -3.15, "standard_deviation": 0.33, "sites": 6}, "formation_energy_in_r2scan_ev": {"mean": -2.29, "standard_deviation": 0.32, "sites": 6}}, {"charge": "0", "sites_by_where_its_carriers_lie": {"some trapped elsewhere in the film": 5, "on or beside the defect": 1}, "sites_where_it_is_the_lowest_of_the_charges_tried_somewhere_in_the_gap": 0, "sites_by_unpaired_electrons": {"1": 6}, "sites_by_element_with_most_spin": {"Zr": 5, "H": 1}, "the_guests_spin_and_bonds_are_of": "the 1 of these sites with no carrier elsewhere", "spin_on_the_added_H_where_the_state_has_unpaired_electrons": {"mean": 0.56, "sites": 1}, "bonds_of_the_added_H": {"Zr": {"mean_number": 1.0, "mean_length_angstrom": 2.48}}, "formation_energy_in_hse06_ev": {"mean": 1.41, "standard_deviation": 0.49, "sites": 6}, "formation_energy_in_r2scan_ev": {"mean": 1.39, "standard_deviation": 0.42, "sites": 6}}, {"charge": "−1", "sites_where_it_is_the_lowest_of_the_charges_tried_somewhere_in_the_gap": 6, "sites_by_unpaired_electrons": {"0": 6}, "bonds_of_the_added_H": {"Zr": {"mean_number": 1.8, "mean_length_angstrom": 2.09}, "Al": {"mean_number": 0.3, "mean_length_angstrom": 1.65}}, "formation_energy_in_hse06_ev": {"mean": 4.29, "standard_deviation": 0.24, "sites": 6}, "formation_energy_in_r2scan_ev": {"mean": 3.47, "standard_deviation": 0.27, "sites": 6}}], "film": {"cells": 6, "atoms_in_a_cell": {"Al": 20, "O": 70, "Zr": 20}, "atoms_of_all_its_cells_by_number_of_bonds_in_r2scan": {"Al": {"4": 47, "5": 56, "6": 17}, "O": {"2": 7, "3": 295, "4": 111, "5": 7}, "Zr": {"5": 6, "6": 38, "7": 58, "8": 18}}, "density_in_r2scan_rvv10_g_per_cm3": 4.6, "static_dielectric_constant_in_r2scan": 15.85, "electronic_dielectric_constant_in_r2scan": 3.96, "gap_in_hse06_ev": 5.27, "gap_in_r2scan_ev": 4.08, "cells_found_to_trap_one_hole_stably_with_nothing_added_in_hse06": "6 of 6", "level_of_that_hole_above_valence_edge_in_hse06_ev": {"mean": 0.92, "standard_deviation": 0.11, "sites": 6}, "cells_found_to_trap_one_electron_stably_with_nothing_added_in_hse06": "6 of 6", "level_of_that_electron_above_valence_edge_in_hse06_ev": {"mean": 4.69, "standard_deviation": 0.18, "sites": 6}}, "run_times": ["a batch of r²SCAN relaxations in our DFT code, 113 runs (110 to 111 atoms): 10 to 698 s each on 16 vCPUs (AMD EPYC).", "a batch of HSE06 relaxations in our DFT code, 31 runs (2 to 111 atoms): 13 to 551 s each on 16 vCPUs (AMD EPYC, Intel Xeon).", "a batch of HSE06 single points in our DFT code, 6 runs (111 atoms): 58 to 127 s each on 16 vCPUs (AMD EPYC)."]}